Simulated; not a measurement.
{"formula": "C11H6As2Fe3O9", "space_group": "Cmc2_1", "property": "electric field gradients and quadrupole couplings", "method": {"name": "r²SCAN+rVV10", "program": "dft", "known_error": "In our tests on 74 crystals, 83 quadrupole couplings of various elements lay typically 10% from the measured ones, and within 25% four times in five, though small ones can be far off."}, "notes": ["The gradients are for atoms at rest. Vzz is the tensor's principal value of largest size. A coupling is the size of eQVzz/h, for the isotope's tabulated quadrupole moment Q (Stone, IAEA, INDC(NDS)-0833, 2021). A site's number counts its element's sites in the structure's order.", "Our tests had no ²H. Where water or a CH₃, NH₃ or NH₄ group turns, a measured coupling is an average, and can be far smaller.", "The remaining notes are on the crystal's structure and ground state.", "In a crystal of molecules, the gap in r²SCAN+rVV10 was typically 35 to 45% narrower than by G₀W₀ in our tests."], "caution": "Some of these results are doubtful; see the notes after them.", "values": {"sites": {"Fe1": {"Vzz_1e21_V_per_m2": -2.91, "asymmetry": 0.14}, "Fe2": {"Vzz_1e21_V_per_m2": -4.13, "asymmetry": 0.96}, "Fe3": {"Vzz_1e21_V_per_m2": -3.31, "asymmetry": 0.48}, "H1": {"Vzz_1e21_V_per_m2": 2.89, "asymmetry": 0.01, "isotope": "2H", "quadrupole_coupling_size_MHz": 0.2, "highest_NQR_line_MHz": 0.15}, "H2": {"Vzz_1e21_V_per_m2": 2.81, "asymmetry": 0.01, "isotope": "2H", "quadrupole_coupling_size_MHz": 0.194, "highest_NQR_line_MHz": 0.146}, "H3": {"Vzz_1e21_V_per_m2": 2.87, "asymmetry": 0.01, "isotope": "2H", "quadrupole_coupling_size_MHz": 0.198, "highest_NQR_line_MHz": 0.15}, "C1": {"Vzz_1e21_V_per_m2": -6.5, "asymmetry": 0.01}, "C2": {"Vzz_1e21_V_per_m2": -6.52, "asymmetry": 0.02}, "C3": {"Vzz_1e21_V_per_m2": -6.3, "asymmetry": 0.02}, "C4": {"Vzz_1e21_V_per_m2": -6.63, "asymmetry": 0.08}, "C5": {"Vzz_1e21_V_per_m2": -6.67, "asymmetry": 0.08}, "C6": {"Vzz_1e21_V_per_m2": -6.42, "asymmetry": 0.06}, "C7": {"Vzz_1e21_V_per_m2": 2.01, "asymmetry": 0.09}, "As": {"Vzz_1e21_V_per_m2": -8.52, "asymmetry": 0.89, "Vzz_axis": "at 89° to its shortest bond (to C)", "isotope": "75As", "quadrupole_coupling_size_MHz": 64.1, "highest_NQR_line_MHz": 36.0}, "O1": {"Vzz_1e21_V_per_m2": -0.91, "asymmetry": 0.01, "isotope": "17O", "quadrupole_coupling_size_MHz": 0.563, "highest_NQR_line_MHz": 0.169}, "O2": {"Vzz_1e21_V_per_m2": -0.77, "asymmetry": 0.04, "isotope": "17O", "quadrupole_coupling_size_MHz": 0.475, "highest_NQR_line_MHz": 0.142}, "O3": {"Vzz_1e21_V_per_m2": -0.65, "asymmetry": 0.29, "isotope": "17O", "quadrupole_coupling_size_MHz": 0.403, "highest_NQR_line_MHz": 0.119}, "O4": {"Vzz_1e21_V_per_m2": -1.26, "asymmetry": 0.62, "isotope": "17O", "quadrupole_coupling_size_MHz": 0.78, "highest_NQR_line_MHz": 0.22}, "O5": {"Vzz_1e21_V_per_m2": -1.27, "asymmetry": 0.72, "isotope": "17O", "quadrupole_coupling_size_MHz": 0.786, "highest_NQR_line_MHz": 0.218}, "O6": {"Vzz_1e21_V_per_m2": 0.73, "asymmetry": 0.14, "isotope": "17O", "quadrupole_coupling_size_MHz": 0.455, "highest_NQR_line_MHz": 0.136}}}, "structure": {"cell": {"a": 10.589, "b": 12.189, "c": 12.783}, "sites": [["Fe", "4a", 0, 0.0601, 0], ["Fe", "4a", 0, 0.2714, 0.0718], ["Fe", "4a", 0, 0.3276, 0.8652], ["H", "8b", 0.1418, 0.315, 0.3829], ["H", "8b", 0.155, 0.345, 0.5194], ["H", "8b", 0.1609, 0.2061, 0.4751], ["C", "4a", 0, 0.0238, 0.3889], ["C", "4a", 0, 0.2696, 0.7403], ["C", "4a", 0, 0.4145, 0.0762], ["C", "8b", 0.1237, 0.0012, 0.0738], ["C", "8b", 0.1245, 0.4231, 0.8512], ["C", "8b", 0.128, 0.2479, 0.1555], ["C", "8b", 0.1849, 0.2907, 0.4565], ["As", "8b", 0.1325, 0.1997, 0.9425], ["O", "4a", 0, 0.0792, 0.3162], ["O", "4a", 0, 0.2302, 0.6588], ["O", "4a", 0, 0.4916, 0.5883], ["O", "8b", 0.2068, 0.0358, 0.6193], ["O", "8b", 0.2073, 0.483, 0.8418], ["O", "8b", 0.2117, 0.2304, 0.2106]], "relaxed_in": "r²SCAN+rVV10", "starting_structure": "a measured one from the Crystallography Open Database"}, "ground_state": {"method": "r²SCAN+rVV10", "program": "dft", "energy_above_hull_meV_per_atom": 315, "magnetic_order": "none"}, "notes_on_the_results": {"notes": ["By Löwdin's projections, As's p orbital along the axis of Vzz holds 1.22 electrons, and the two across it 1.04 each on average. These counts move charge from anions to cations, so they compare only between sites with like neighbours, and to about 0.03 electron. In our tests an imbalance of under 0.2 electron followed the gradient poorly.", "Where the asymmetry is near 1, Vzz's sign and axis say little."]}, "run_times": {"this_property": ["r²SCAN+rVV10 single point with electric field gradients (62 atoms, 63 k-points): 75 s on 16 vCPUs (Intel Xeon).", "r²SCAN+rVV10 single point (62 atoms, 63 k-points): 86 s on 16 vCPUs (Intel Xeon).", "Together these used 43 vCPU-minutes."]}}